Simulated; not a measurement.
{"formula": "MgHgZn2Se4", "space_group": "I-42m", "property": "point defect", "of": {"defect": "Li on Mg's site"}, "method": {"name": "DD-RSH-CAM supercell at one k-point, with the atoms held where r²SCAN+rVV10 left them after a search in PBEsol, and corrected for its size", "program": "VASP 6.6.1, with our DFT code for the band gap and the permittivities, and pydefect 0.10.1 for the correction", "known_error": "Four deep acceptors' levels were 0.4 to 1.2 eV deeper than measured."}, "notes": ["Charges from +1 to −1 were calculated, in a supercell of 48 atoms whose images lie 10.9 Å apart. There, at one mean-value k-point, away from Γ, VASP relaxed nine defect structures with PBEsol, and then, with r²SCAN+rVV10, the best at each charge that the defect held. A relaxation stops, often at its first step in the second functional, once it is predicted to gain under 4 meV more in the first or 8 meV in the second, and that gain is counted. One that runs out of steps may have up to 50 meV left. The size correction (after Kumagai and Oba) uses a static permittivity of 10.7 to 10.8 by axis.", "This Li has no valence electron left to give once the defect's charge is −1, so at +1 the further holes are on the host's atoms. Only the nearest neighbours are listed, so longer bonds may be left out.", "The remaining notes are on the crystal's structure and ground state.", "The gap in r²SCAN+rVV10 is typically 20 to 30% too narrow, by our tests.", "With spin–orbit coupling a gap in r²SCAN+rVV10 is usually too narrow, so it needn't be nearer the real one than the gap without."], "caution": "Some of these results are doubtful; see the notes after them.", "values": {"host_band_gap_eV": 2.52, "stable_charges": [1, -1], "transition_levels": [{"charges": "+1/-1", "above_valence_band_eV": 0.65, "below_conduction_band_eV": 1.87}]}, "structure": {"cell": {"a": 5.789, "c": 11.845}, "sites": [["Mg", "2a", 0, 0, 0], ["Hg", "2b", 0, 0, 0.5], ["Zn", "4d", 0, 0.5, 0.25], ["Se", "8i", 0.2421, 0.2421, 0.1352]], "relaxed_in": "r²SCAN+rVV10", "starting_structure": "a calculated one from the Alexandria database"}, "ground_state": {"method": "r²SCAN+rVV10", "program": "our DFT code", "energy_above_hull_meV_per_atom": 29, "magnetic_order": "none"}, "notes_on_the_results": {"notes": ["VASP then ran DD-RSH-CAM on three of the defect's structures and on the perfect cell, with the atoms held. Those are the states that were stable in r²SCAN or might become so, and the hybrid hasn't tested any other charge. The valence-band top is the perfect cell's highest level, moved by r²SCAN's step from its k-point to the true top, and the gap of 2.5 eV is DD-RSH-CAM's by our DFT code. These values leave out spin–orbit coupling, which narrows the ground state's gap by 0.11 eV. DD-RSH-CAM's share of exact exchange falls from 100% at short range to 15% at long range, which is the inverse of the crystal's electronic permittivity, and is half way between at 0.4 Å.", "As the Fermi level rises through the gap, the defect's charge goes from +1 to −1. (+1/−1) lies 0.65 eV above the valence-band top and 1.87 eV below the conduction-band bottom. It takes more than one electron at once (negative U), and there the charge 0 lies 0.29 eV higher.", "Counting from the valence-band top, the study from r²SCAN+rVV10's energies, in HSE06's gap of 2.0 eV, has (+1/−1) at 0.26 eV. That puts (+1/−1) 1.72 eV below HSE06's conduction-band bottom.", "At a charge of −1, it has 4 Se at 2.47 Å, where Mg had 4 Se at 2.55 Å. At a charge of +1, it has 4 Se at 2.38 to 2.53 Å, where Mg had 4 Se at 2.55 Å, and lies 0.4 Å off the site, and 2 Se atoms have moved 0.8 Å off their sites, and two Se have formed a bond of 2.45 Å.", "At a charge of +1, DD-RSH-CAM leaves a force of 0.7 eV/Å, net of any in the perfect cell, on an atom, so that state might gain up to some tenths of an eV by relaxing."]}, "run_times": {"this_property": ["Our DFT code, r²SCAN DFPT permittivity and Born charges with their ground state (8 atoms, 147 k-points, further k-points of its own for the field's response): 34 s on 16 vCPUs (AMD EPYC).", "Our DFT code, RPA@r²SCAN dielectric matrix at one q-point with its ground state (8 atoms, 4 k-points, 828 empty bands, 150 eV screening cutoff): 21 s on 16 vCPUs (AMD EPYC).", "Our DFT code, DD-RSH-CAM single point (8 atoms, 75 k-points): 36 s on 16 vCPUs (AMD EPYC).", "Our DFT code, r²SCAN single point, 2 runs (8 atoms): 5 s (75 k-points) and 17 s (200 k-points) on 4 vCPUs (AMD EPYC).", "Our DFT code, r²SCAN single point with band energies, 2 runs (8 atoms, 75 k-points): 11 s (bands at 3 k-points) and 13 s (bands at 49 k-points) on 4 vCPUs (AMD EPYC).", "Our DFT code, HSE06 single point (8 atoms, 75 k-points): 39 s on 16 vCPUs (AMD EPYC).", "Our DFT code, r²SCAN single point with band energies (8 atoms, 5×5×5 k-mesh, bands at 4 k-points): 11 s on 4 vCPUs (AMD EPYC).", "Our DFT code, r²SCAN DFPT Γ-point phonons, permittivity and Born charges with their ground state (8 atoms, 147 k-points, further k-points of its own for the field's response): 54 s on 16 vCPUs (AMD EPYC).", "pydefect, finite-size charge corrections, 10 runs: 2 to 4 s each on 4 vCPUs (AMD EPYC), summing to 32 s.", "Its runs, timed or not, include those on the perfect crystal, and the semilocal search for the defect's structures."]}}